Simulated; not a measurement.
{"series": "TiI4* → TiI3* + I* on γ-TiAl(110)", "what_changes": "the layer that covers the face", "about": "These values are gathered from the members' own records, and the series may have further members that aren't given here. A pair of members is compared in the methods that have both. The methods disagree on it if two put it in opposite orders, each by more than any stated margin, and it's otherwise too close to tell if one is within that margin. Signs are counted likewise. A percentage is null where the mean size is within the margin. Agreement between methods doesn't show that they're right.", "quantities": [{"quantity": "the top above the free molecule, in eV", "methods_and_checks": ["Plane-wave PAW DFT. rev-vdW-DF2 made the structures and vibrations, from starts that learned potentials proposed, and r²SCAN+rVV10, optB88-vdW and RPBE are single points on those structures. optB88-vdW is close kin to rev-vdW-DF2, so their agreement shows little. RPBE has no dispersion, so it binds large fragments too weakly, to the slab and to each other. A star marks what is adsorbed. Energies are electronic, with no zero-point energy unless they say so. PET-MAD ran with D3 dispersion. A covered cell keeps its whole layer, and no barrier to getting through that is counted. Against 15 barriers of small molecules on Ru, Rh, Ir and NiAl, derived from measurements (three are those of functionals that match molecular beams, one of them RPBE), the mean absolute error was 0.41 eV (46% of the mean size) in rev-vdW-DF2, 0.50 (55%) in r²SCAN+rVV10, 0.35 (39%) in optB88-vdW and 0.16 (18%) in RPBE. On average rev-vdW-DF2 put the 7 from the gas 0.56 eV (77%) too low, the 5 splittings on the surface 0.29 eV (31%) too low and the 3 recombinations 0.28 eV (22%) too high. In rev-vdW-DF2, 29 differences between them of over 0.2 eV (0.87 on average) were 58% off, and 86% had the right sign. So rev-vdW-DF2 missed our pass mark (0.2 eV and 25%, with differences under 50% off and 85% right in sign). RPBE met it. Trends between faces are barely tested. No measured case had a halogen, a precursor or a large ligand, or was on Mo or a silicide. That check is of clean faces. Among spectators only two values were checked, water's binding among O on Ru and CO's barrier to burning among O on Rh (with 0.44 of a layer, against the measured 0.5), and the mean absolute error was 0.18 eV (20% of the mean size) in rev-vdW-DF2, 0.33 (37%) in r²SCAN+rVV10, 0.18 (21%) in optB88-vdW and 0.27 (30%) in RPBE. These are too few for a pass."], "members": [{"member": "none", "note": "The reactants are still whole on both sides of this saddle, so it only changes how they're bound. ", "rev-vdW-DF2": -0.86, "r²SCAN+rVV10": -0.84, "optB88-vdW": -0.95, "RPBE": 0.05}, {"member": "CH3CH(CH2)CH3*, 5 in the cell, or 3.7 a nm² (CH3CH(CH2)CH3 is isobutyl, C4H9)", "note": "Its own record lists doubts. ", "r²SCAN+rVV10": 0.4, "optB88-vdW": 0.58, "RPBE": 3.74}, {"member": "CH3*, 12 in the cell, or 8.8 a nm²", "note": "Its own record lists doubts. ", "rev-vdW-DF2": -0.24, "r²SCAN+rVV10": -0.29, "optB88-vdW": -0.4, "RPBE": 1.03}, {"member": "H*, 12 in the cell, or 8.8 a nm²", "note": "Its own record lists doubts.", "rev-vdW-DF2": -2.41, "r²SCAN+rVV10": -2.45, "optB88-vdW": -2.63, "RPBE": -1.4}, {"member": "Al*, 24 in the cell, or 17.5 a nm²", "note": "Its own record lists doubts.", "rev-vdW-DF2": -2.04, "r²SCAN+rVV10": -2.22, "optB88-vdW": -2.0, "RPBE": -0.56}, {"member": "Ti*, 26 in the cell, or 19.0 a nm²", "note": "Its own record lists doubts. ", "r²SCAN+rVV10": -8.79, "optB88-vdW": -8.05, "RPBE": -6.07}]}]}